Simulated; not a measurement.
{"formula": "Ag2W2O7", "space_group": "P-1", "property": "Seebeck coefficient against doping and temperature", "of": {"carriers": "electrons"}, "method": {"name": "Boltzmann equation at a constant relaxation time, on r²SCAN's bands with spin–orbit coupling", "program": "The DFT code and BoltzTraP2 26.3.1", "known_error": "In our only tests with gaps over 1 eV in r²SCAN, on three oxides and TiCoSb, whose gaps reach 2.2 eV, it fell short of all 14 measured coefficients, typically by a third."}, "notes": ["BoltzTraP2 interpolated the bands from 607 k-points that symmetry leaves distinct, and misses further points near the edges by about 1 meV.", "Each mass is that of one parabolic band with as many electrons and the same conductivity or Seebeck coefficient.", "While one sign of carrier conducts, the coefficient depends on how the relaxation time changes with energy, and not on its length. The second set of values has scattering in proportion to the density of states, which in doped crystals missed measurements by more, nearly always falling short, and sometimes had the wrong sign.", "The highest power factor is sought among the dopings of 10¹⁷ to 10²¹ per cm³ that give the coefficient the carriers' own sign, and leave the Fermi level within 0.5 eV of the gap.", "Doping only moves the Fermi level in the static crystal's bands, which is crude at 10²¹ per cm³. Phonon drag and polarons are left out, and whether the crystal can be so doped or so heated isn't calculated.", "The remaining notes are on the crystal's structure and ground state.", "r²SCAN puts Cu's and Ag's filled d levels too high, so such a compound's gap is typically 0.8 to 1.5 eV too narrow, and can close."], "caution": "Some of these results are doubtful; see the notes after them.", "structure": {"cell": {"a": 6.014, "b": 7.084, "c": 7.605, "alpha": 72.55, "beta": 85.53, "gamma": 76.52}, "sites": [["Ag", "2i", 0.2212, 0.2132, 0.2452], ["Ag", "2i", 0.2237, 0.835, 0.539], ["W", "2i", 0.2321, 0.2465, 0.7239], ["W", "2i", 0.2254, 0.7906, 0.046], ["O", "2i", 0.0733, 0.7865, 0.2954], ["O", "2i", 0.1075, 0.1426, 1.0018], ["O", "2i", 0.1654, 0.5052, 0.6983], ["O", "2i", 0.2771, 0.5361, 0.0686], ["O", "2i", 0.2987, 0.9016, 0.8046], ["O", "2i", 0.3424, 0.2271, 0.5051], ["O", "2i", 0.482, 0.816, 0.1536]], "relaxed_in": "r²SCAN", "starting_structure": "a measured one from the Crystallography Open Database"}, "values": {"net_doping_per_cm3": [1e+18, 1e+19, 1e+20, 1e+21], "seebeck_coefficient_microvolt_per_K": {"300 K": [-638, -439, -243, -67], "600 K": [-702, -503, -306, -114], "900 K": [-732, -534, -336, -136]}, "seebeck_coefficient_with_scattering_by_density_of_states_microvolt_per_K": {"300 K": [-604, -407, -218, -48], "600 K": [-680, -482, -286, -101], "900 K": [-721, -522, -325, -135]}, "seebeck_coefficient_by_axis_microvolt_per_K": {"best conducting": {"300 K": [-638, -440, -243, -67], "600 K": [-701, -503, -305, -113], "900 K": [-732, -533, -335, -136]}, "second": {"300 K": [-628, -431, -237, -74], "600 K": [-709, -510, -313, -125], "900 K": [-743, -544, -346, -147]}, "third": {"300 K": [-643, -445, -246, -46], "600 K": [-687, -488, -288, -85], "900 K": [-708, -510, -311, -108]}}, "conductivity_over_relaxation_time_1e18_per_ohm_m_s": {"300 K": [0.025, 0.25, 2.5, 22], "600 K": [0.023, 0.23, 2.3, 20], "900 K": [0.02, 0.2, 2.0, 18]}, "conductivity_over_relaxation_time_by_axis_1e18_per_ohm_m_s": {"best conducting": {"300 K": [0.069, 0.69, 6.8, 61], "600 K": [0.062, 0.62, 6.1, 55], "900 K": [0.055, 0.55, 5.5, 49]}, "second": {"300 K": [0.0064, 0.064, 0.62, 5.4], "600 K": [0.0058, 0.057, 0.57, 5.3], "900 K": [0.0054, 0.054, 0.53, 5.0]}, "third": {"300 K": [0.0014, 0.014, 0.14, 1.1], "600 K": [0.0012, 0.012, 0.12, 0.91], "900 K": [0.00097, 0.0096, 0.094, 0.75]}}, "undoped_seebeck_coefficient_microvolt_per_K": {"900 K": -692}, "undoped_seebeck_coefficient_with_scattering_by_density_of_states_microvolt_per_K": {"900 K": -887}, "undoped_seebeck_coefficient_by_axis_microvolt_per_K": {"best conducting": {"900 K": -886}, "second": {"900 K": 282}, "third": {"900 K": -136}}, "undoped_conductivity_over_relaxation_time_1e18_per_ohm_m_s": {"900 K": 0.00027}, "undoped_conductivity_over_relaxation_time_by_axis_1e18_per_ohm_m_s": {"best conducting": {"900 K": 0.00065}, "second": {"900 K": 9.8e-05}, "third": {"900 K": 5.7e-05}}, "undoped_carriers_of_each_sign_per_cm3": {"900 K": 1.1e+16}, "fermi_level_above_the_conduction_band_bottom_eV": {"300 K": [-0.13, -0.07, 0.0, 0.11], "600 K": [-0.31, -0.19, -0.07, 0.1], "900 K": [-0.51, -0.33, -0.15, 0.07]}, "conductivity_mass_in_electron_masses": {"300 K": [1.1, 1.1, 1.1, 1.3], "600 K": [1.2, 1.2, 1.2, 1.4], "900 K": [1.4, 1.4, 1.4, 1.5]}, "seebeck_mass_in_electron_masses": {"300 K": [3.1, 3.0, 3.0, 2.3], "600 K": [2.5, 2.5, 2.5, 2.1], "900 K": [2.1, 2.1, 2.1, 1.8]}, "highest_power_factor_over_relaxation_time_1e10_W_per_m_K2_s": {"300 K": 17, "600 K": 31, "900 K": 38}, "doping_at_that_power_factor_per_cm3": {"300 K": 3e+20, "600 K": 5e+20, "900 K": 6e+20}, "seebeck_coefficient_at_that_power_factor_microvolt_per_K": {"300 K": -166, "600 K": -176, "900 K": -186}, "gap_of_these_bands_eV": 1.78}, "ground_state": {"method": "r²SCAN", "program": "dft", "energy_above_hull_meV_per_atom": 0, "magnetic_order": "none"}, "notes_on_the_results": {"notes": ["The bands have a gap of 1.78 eV, against a gap of 1.81 eV without spin–orbit coupling.", "Within 0.3 eV of their bottom, the conduction bands have minima at Γ (one valley).", "The undoped values hang on the gap, and the coefficient above all on the assumption that electrons and holes have the same relaxation time. At 900 K they hold only for a perfect crystal, since a real one's defects can outnumber so few carriers. At 900 K the coefficient can be tens of μV/K off, since the sums count no state over 18 kT from the Fermi level. At 300 and 600 K the gap is too wide for the sums to give them.", "The values without an axis are for grains of all orientations side by side. In so low a symmetry the axes are the conductivity's principal ones, which are found anew at each doping and temperature. It can conduct under 5% as well along the third as it does at best, so the coefficient there is of little use.", "The remaining notes are on the crystal's structure and ground state.", "The crystal's relaxation moved far from the starting structure."]}, "run_times": {"this_property": ["r²SCAN+SOC single point with band energies, 5 runs (22 atoms, 36 k-points): from 49 s (bands at 153 k-points) to 87 s (bands at 154 k-points) on 16 vCPUs (AMD EPYC), summing to 5.6 min.", "BoltzTraP2, band interpolation and Boltzmann transport (22 atoms, 11 bands, 607 irreducible k-points): 8 s on 4 vCPUs (AMD EPYC).", "BoltzTraP2, band interpolation and search for valleys (22 atoms, 11 bands, 607 irreducible k-points): 4 s on 4 vCPUs (AMD EPYC).", "Together these used 90 vCPU-minutes."]}}